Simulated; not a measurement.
{"formula": "NdMg2", "space_group": "Fd-3m", "property": "optical response and colour of a metal", "method": {"name": "r²SCAN", "program": "our DFT code", "known_error": "In our tests on 21 metals, its reflectance near 633 nm missed the measured one by 4 percentage points in the median, but by 19 to 28 in copper, TiN and AuAl₂, and in an earlier test by 38 in VN."}, "notes": ["The spectrum is that of independent particles, without local fields or spin–orbit coupling. The free electrons' damping isn't calculated, but taken as 0.1 eV. The transitions between bands are smeared by 0.1 eV, and their lifetimes, which would smooth peaks and dips, are left out.", "A reflectance is a flat surface's at normal incidence, and the colour is that of its mirror reflection in daylight. They and ε are means over polarisations. The film is free-standing and has that mean ε, and the sunlight is AM1.5G. The sphere is far smaller than the wavelength, and a value for a range is a mean over photon energy. The dip is the lowest clear local minimum from 390 to 750 nm, and its place is only rough.", "The 4f electrons of Nd are held in the core, so every transition from or to them is missing.", "The lowest plasmon is taken as the first energy at which ε₁ rises through zero with an ε₂ under 2, or under 5 if that zero is sharp. The strongest peak of energy loss can lie far higher. Over 8 eV ε₁ often grazes zero, so the plasmon can be many eV wide, and another zero could have counted. Its energy hasn't been tested against measurement.", "The remaining notes are on the crystal's structure and ground state.", "Nd is calculated as trivalent, with its 4f electrons held in the core, so their moment and levels are left out. Its PAW file is pslibrary's, regenerated with an added f projector that was set by agreement with VASP."], "structure": {"origin_choice": 2, "cell": {"a": 8.677}, "sites": [["Nd", "8a", 0.125, 0.125, 0.125], ["Mg", "16d", 0.5, 0.5, 0.5]], "relaxed_in": "r²SCAN", "starting_structure": "a measured one from the Crystallography Open Database"}, "values": {"unscreened_plasma_energy_of_free_electrons_eV": 3.45, "lowest_plasmon_eV": 11.04, "interband_onset_eV": null, "reflectance_percent": {"450 nm": 56, "550 nm": 50, "633 nm": 56, "650 nm": 58}, "permittivity_at_633_nm": {"ε1": -5.2, "ε2": 12}, "dip_in_reflectance": {"wavelength_nm": 570, "reflectance_percent": 49}, "interband_ε2": {"0.5 eV": 97, "0.75 eV": 52, "1 eV": 44, "1.25 eV": 31, "1.5 eV": 18, "2 eV": 11, "3 eV": 12, "5 eV": 5.0}, "plasmonic_quality_−ε1/ε2_at_633_nm": 0.45, "colour_CIELAB": {"L*": 77, "a*": 0, "b*": -3, "C*": 3}, "sunlight_absorbed_by_an_opaque_piece_percent": 36, "daylight_through_a_10_nm_film_percent": 31, "absorption_of_a_small_sphere_in_water_um2_per_um3": {"400 to 700 nm": 21, "700 to 1350 nm": 5.2}, "mean_interband_ε2_from_800_to_2500_nm": 46}, "ground_state": {"method": "r²SCAN", "program": "our DFT code", "energy_above_hull_meV_per_atom": 8, "magnetic_order_without_4f_moments": "none"}, "notes_on_the_results": {"notes": ["With the transitions between bands, the lowest plasmon lies at 11.04 eV, where the mean ε₁ rises through zero and ε₂, with the free electrons' part, is 0.18.", "Up to 8 eV, the mean ε₂ of the transitions between bands has local peaks of 16 at 2.4 eV and 10 at 4.7 eV. It is already over 1 at 0.3 eV, the lowest energy that is looked at, so no onset is given. A clear window, in which it stays under 1 just above the plasmon, is looked for only where the plasmon lies under 5 eV.", "Between 0.5 and 5 eV, a small sphere of it in water absorbs with its most prominent peak at 3.87 eV, where its cross-section for each volume is 77 μm² per μm³ and ε is −3.1 + 5.4i. The sphere's plasmon needs ε₁ near −3.5 and a small ε₂."]}, "run_times": {"this_property": ["Our DFT code, r²SCAN single point with independent-particle optics (6 atoms, 7×7×7 k-mesh, 56 empty bands): 86 s on 4 vCPUs (AMD EPYC)."]}}